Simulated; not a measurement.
{"formula": "Mg30CdZnO32", "space_group": "P4/mmm", "property": "shifts of the vibrations at Γ with pressure", "method": {"name": "harmonic modes at Γ, from force constants by perturbation theory in r²SCAN, in cells with 2% less and more volume, with the shape and atoms relaxed", "program": "The DFT code, with our own scripts for the modes and their slopes", "known_error": "In our tests on 14 insulators without moments, half of 62 measured slopes, all under 10 cm⁻¹ per GPa, were met within 0.4, and nine in ten within 1.1."}, "notes": ["A Grüneisen parameter is −d ln ν/d ln V, and a slope is that times the frequency over the bulk modulus, both at zero pressure and 0 K.", "In our tests, two codes' Grüneisen parameters differed by up to 0.15 for lines above 170 cm⁻¹, and mostly by up to 0.4 for those from 90 to 150, and none under 90 was compared. For a line near 90 cm⁻¹ that pressure softens fast, they were −5.9 and −4.4.", "Polar modes are taken at their transverse frequencies.", "The remaining notes are on the crystal's structure and ground state.", "The gap in r²SCAN is typically 20 to 30% too narrow, by our tests."], "structure": {"cell": {"a": 8.455, "c": 8.458}, "sites": [["Mg", "1a", 0, 0, 0], ["Mg", "1c", 0.5, 0.5, 0], ["Mg", "2e", 0, 0.5, 0.5], ["Mg", "2f", 0, 0.5, 0], ["Mg", "4j", 0.2502, 0.2502, 0], ["Mg", "4k", 0.2524, 0.2524, 0.5], ["Mg", "8s", 0.2524, 0, 0.2477], ["Mg", "8t", 0.2503, 0.5, 0.2498], ["Cd", "1b", 0, 0, 0.5], ["Zn", "1d", 0.5, 0.5, 0.5], ["O", "2g", 0, 0, 0.2364], ["O", "2h", 0.5, 0.5, 0.2463], ["O", "4i", 0, 0.5, 0.248], ["O", "4l", 0.2519, 0, 0], ["O", "4m", 0.2635, 0, 0.5], ["O", "4n", 0.2503, 0.5, 0], ["O", "4o", 0.2492, 0.5, 0.5], ["O", "8r", 0.2499, 0.2499, 0.2505]], "relaxed_in": "r²SCAN", "starting_structure": "a calculated one from the Materials Project"}, "values": {"highest_mode_slope_cm-1_per_GPa": 4.5, "highest_mode_gruneisen_parameter": 1.15, "least_gruneisen_parameter_of_modes_from_50_cm-1": 0.43, "modes": [{"frequency_cm-1": 140, "symmetry": "A2u", "allowed_in": "infrared", "gruneisen_parameter": 0.9, "slope_cm-1_per_GPa": 0.8, "kinetic_energy_and_motion": "Cd 60%, Zn 23%"}, {"frequency_cm-1": 145, "symmetry": "Eu", "allowed_in": "infrared", "gruneisen_parameter": 0.8, "slope_cm-1_per_GPa": 0.7, "kinetic_energy_and_motion": "Cd 76%"}, {"frequency_cm-1": 168, "symmetry": "Eu", "allowed_in": "infrared", "gruneisen_parameter": 1.4, "slope_cm-1_per_GPa": 1.4, "kinetic_energy_and_motion": "Zn 80%"}, {"frequency_cm-1": 169, "symmetry": "A2u", "allowed_in": "infrared", "gruneisen_parameter": 1.7, "slope_cm-1_per_GPa": 1.7, "kinetic_energy_and_motion": "Zn 64%, Cd 18%"}, {"frequency_cm-1": 212, "symmetry": "B2g", "allowed_in": "Raman", "gruneisen_parameter": 0.43, "slope_cm-1_per_GPa": 0.5, "kinetic_energy_and_motion": "Mg 71%, O 29%"}, {"frequency_cm-1": 215, "symmetry": "Eg", "allowed_in": "Raman", "gruneisen_parameter": 0.47, "slope_cm-1_per_GPa": 0.6, "kinetic_energy_and_motion": "Mg 71%, O 29%"}, {"frequency_cm-1": 217, "symmetry": "B2u", "allowed_in": "neither Raman nor infrared", "gruneisen_parameter": 0.54, "slope_cm-1_per_GPa": 0.7, "kinetic_energy_and_motion": "Mg 74%, O 26%"}, {"frequency_cm-1": 217, "symmetry": "Eg", "allowed_in": "Raman", "gruneisen_parameter": 0.52, "slope_cm-1_per_GPa": 0.7, "kinetic_energy_and_motion": "Mg 74%, O 26%"}, {"frequency_cm-1": 220, "symmetry": "A2g", "allowed_in": "neither Raman nor infrared", "gruneisen_parameter": 0.55, "slope_cm-1_per_GPa": 0.7, "kinetic_energy_and_motion": "Mg 74%, O 26%"}, {"frequency_cm-1": 231, "symmetry": "Eu", "allowed_in": "infrared", "gruneisen_parameter": 1.24, "slope_cm-1_per_GPa": 1.7, "kinetic_energy_and_motion": "Mg 73%, O 21%"}, {"frequency_cm-1": 243, "symmetry": "Eu", "allowed_in": "infrared", "gruneisen_parameter": 0.96, "slope_cm-1_per_GPa": 1.4, "kinetic_energy_and_motion": "Mg 71%, O 21%"}, {"frequency_cm-1": 248, "symmetry": "A2u", "allowed_in": "infrared", "gruneisen_parameter": 1.46, "slope_cm-1_per_GPa": 2.2, "kinetic_energy_and_motion": "Mg 74%, O 21%"}, {"frequency_cm-1": 254, "symmetry": "B2u", "allowed_in": "neither Raman nor infrared", "gruneisen_parameter": 2.47, "slope_cm-1_per_GPa": 3.8, "kinetic_energy_and_motion": "Mg 92%"}, {"frequency_cm-1": 255, "symmetry": "B1g", "allowed_in": "Raman", "gruneisen_parameter": 2.56, "slope_cm-1_per_GPa": 3.9, "kinetic_energy_and_motion": "Mg 92%"}, {"frequency_cm-1": 255, "symmetry": "Eg", "allowed_in": "Raman", "gruneisen_parameter": 2.55, "slope_cm-1_per_GPa": 3.9, "kinetic_energy_and_motion": "Mg 89%"}, {"frequency_cm-1": 256, "symmetry": "A2g", "allowed_in": "neither Raman nor infrared", "gruneisen_parameter": 2.55, "slope_cm-1_per_GPa": 3.9, "kinetic_energy_and_motion": "Mg 89%"}, {"frequency_cm-1": 258, "symmetry": "A1g", "allowed_in": "Raman", "gruneisen_parameter": 2.45, "slope_cm-1_per_GPa": 3.8, "kinetic_energy_and_motion": "Mg 94%"}, {"frequency_cm-1": 260, "symmetry": "Eu", "allowed_in": "infrared", "gruneisen_parameter": 2.3, "slope_cm-1_per_GPa": 3.6, "kinetic_energy_and_motion": "Mg 94%"}, {"frequency_cm-1": 261, "symmetry": "B1g", "allowed_in": "Raman", "gruneisen_parameter": 2.39, "slope_cm-1_per_GPa": 3.7, "kinetic_energy_and_motion": "Mg 95%"}, {"frequency_cm-1": 267, "symmetry": "Eu", "allowed_in": "infrared", "gruneisen_parameter": 2.14, "slope_cm-1_per_GPa": 3.4, "kinetic_energy_and_motion": "Mg 100%"}, {"frequency_cm-1": 268, "symmetry": "B2u", "allowed_in": "neither Raman nor infrared", "gruneisen_parameter": 2.13, "slope_cm-1_per_GPa": 3.4, "kinetic_energy_and_motion": "Mg 100%"}, {"frequency_cm-1": 269, "symmetry": "B1u", "allowed_in": "neither Raman nor infrared", "gruneisen_parameter": 2.13, "slope_cm-1_per_GPa": 3.4, "kinetic_energy_and_motion": "Mg 100%"}, {"frequency_cm-1": 269, "symmetry": "A1u", "allowed_in": "neither Raman nor infrared", "gruneisen_parameter": 2.12, "slope_cm-1_per_GPa": 3.4, "kinetic_energy_and_motion": "Mg 100%"}, {"frequency_cm-1": 275, "symmetry": "Eu", "allowed_in": "infrared", "gruneisen_parameter": 1.91, "slope_cm-1_per_GPa": 3.2, "kinetic_energy_and_motion": "Mg 81%"}, {"frequency_cm-1": 279, "symmetry": "A2u", "allowed_in": "infrared", "gruneisen_parameter": 1.69, "slope_cm-1_per_GPa": 2.8, "kinetic_energy_and_motion": "Mg 93%"}, {"frequency_cm-1": 287, "symmetry": "Eu", "allowed_in": "infrared", "gruneisen_parameter": 1.24, "slope_cm-1_per_GPa": 2.1, "kinetic_energy_and_motion": "Mg 88%"}, {"frequency_cm-1": 288, "symmetry": "B2u", "allowed_in": "neither Raman nor infrared", "gruneisen_parameter": 0.74, "slope_cm-1_per_GPa": 1.3, "kinetic_energy_and_motion": "Mg 85%"}, {"frequency_cm-1": 288, "symmetry": "Eu", "allowed_in": "infrared", "gruneisen_parameter": 0.76, "slope_cm-1_per_GPa": 1.3, "kinetic_energy_and_motion": "Mg 85%"}, {"frequency_cm-1": 306, "symmetry": "A2u", "allowed_in": "infrared", "gruneisen_parameter": 1.18, "slope_cm-1_per_GPa": 2.2, "kinetic_energy_and_motion": "Mg 85%"}, {"frequency_cm-1": 314, "symmetry": "Eg", "allowed_in": "Raman", "gruneisen_parameter": 1.12, "slope_cm-1_per_GPa": 2.1, "kinetic_energy_and_motion": "Mg 89%"}, {"frequency_cm-1": 314, "symmetry": "B1g", "allowed_in": "Raman", "gruneisen_parameter": 2.32, "slope_cm-1_per_GPa": 4.4, "kinetic_energy_and_motion": "Mg 67%, O 33%"}, {"frequency_cm-1": 315, "symmetry": "B2g", "allowed_in": "Raman", "gruneisen_parameter": 0.85, "slope_cm-1_per_GPa": 1.6, "kinetic_energy_and_motion": "Mg 90%"}, {"frequency_cm-1": 316, "symmetry": "Eu", "allowed_in": "infrared", "gruneisen_parameter": 2.13, "slope_cm-1_per_GPa": 4.0, "kinetic_energy_and_motion": "Mg 68%, O 31%"}, {"frequency_cm-1": 316, "symmetry": "B1u", "allowed_in": "neither Raman nor infrared", "gruneisen_parameter": 0.99, "slope_cm-1_per_GPa": 1.9, "kinetic_energy_and_motion": "Mg 92%"}, {"frequency_cm-1": 316, "symmetry": "A2g", "allowed_in": "neither Raman nor infrared", "gruneisen_parameter": 1.22, "slope_cm-1_per_GPa": 2.3, "kinetic_energy_and_motion": "Mg 86%"}, {"frequency_cm-1": 317, "symmetry": "A2u", "allowed_in": "infrared", "gruneisen_parameter": 2.02, "slope_cm-1_per_GPa": 3.9, "kinetic_energy_and_motion": "Mg 68%, O 32%"}, {"frequency_cm-1": 317, "symmetry": "A1g", "allowed_in": "Raman", "gruneisen_parameter": 2.29, "slope_cm-1_per_GPa": 4.4, "kinetic_energy_and_motion": "Mg 69%, O 31%"}, {"frequency_cm-1": 319, "symmetry": "Eg", "allowed_in": "Raman", "gruneisen_parameter": 0.85, "slope_cm-1_per_GPa": 1.6, "kinetic_energy_and_motion": "Mg 89%"}, {"frequency_cm-1": 320, "symmetry": "A1g", "allowed_in": "Raman", "gruneisen_parameter": 2.24, "slope_cm-1_per_GPa": 4.3, "kinetic_energy_and_motion": "Mg 71%, O 29%"}, {"frequency_cm-1": 323, "symmetry": "B1u", "allowed_in": "neither Raman nor infrared", "gruneisen_parameter": 0.97, "slope_cm-1_per_GPa": 1.9, "kinetic_energy_and_motion": "Mg 93%"}, {"frequency_cm-1": 323, "symmetry": "A1u", "allowed_in": "neither Raman nor infrared", "gruneisen_parameter": 0.97, "slope_cm-1_per_GPa": 1.9, "kinetic_energy_and_motion": "Mg 93%"}, {"frequency_cm-1": 323, "symmetry": "A2u", "allowed_in": "infrared", "gruneisen_parameter": 1.53, "slope_cm-1_per_GPa": 3.0, "kinetic_energy_and_motion": "Mg 60%, O 34%"}, {"frequency_cm-1": 334, "symmetry": "A1g", "allowed_in": "Raman", "gruneisen_parameter": 1.63, "slope_cm-1_per_GPa": 3.3, "kinetic_energy_and_motion": "Mg 88%"}, {"frequency_cm-1": 335, "symmetry": "B1g", "allowed_in": "Raman", "gruneisen_parameter": 1.65, "slope_cm-1_per_GPa": 3.3, "kinetic_energy_and_motion": "Mg 90%"}, {"frequency_cm-1": 338, "symmetry": "Eu", "allowed_in": "infrared", "gruneisen_parameter": 1.33, "slope_cm-1_per_GPa": 2.7, "kinetic_energy_and_motion": "Mg 91%"}, {"frequency_cm-1": 339, "symmetry": "A2u", "allowed_in": "infrared", "gruneisen_parameter": 1.4, "slope_cm-1_per_GPa": 2.9, "kinetic_energy_and_motion": "Mg 87%"}, {"frequency_cm-1": 340, "symmetry": "B1g", "allowed_in": "Raman", "gruneisen_parameter": 1.55, "slope_cm-1_per_GPa": 3.2, "kinetic_energy_and_motion": "Mg 98%"}, {"frequency_cm-1": 340, "symmetry": "Eg", "allowed_in": "Raman", "gruneisen_parameter": 1.9, "slope_cm-1_per_GPa": 3.9, "kinetic_energy_and_motion": "O 90%"}, {"frequency_cm-1": 341, "symmetry": "A2g", "allowed_in": "neither Raman nor infrared", "gruneisen_parameter": 1.8, "slope_cm-1_per_GPa": 3.7, "kinetic_energy_and_motion": "O 85%"}, {"frequency_cm-1": 345, "symmetry": "Eg", "allowed_in": "Raman", "gruneisen_parameter": 2.08, "slope_cm-1_per_GPa": 4.3, "kinetic_energy_and_motion": "O 95%; stretches Mg–O"}, {"frequency_cm-1": 345, "symmetry": "B2g", "allowed_in": "Raman", "gruneisen_parameter": 2.08, "slope_cm-1_per_GPa": 4.3, "kinetic_energy_and_motion": "O 96%; stretches Mg–O"}, {"frequency_cm-1": 345, "symmetry": "Eu", "allowed_in": "infrared", "gruneisen_parameter": 1.65, "slope_cm-1_per_GPa": 3.4, "kinetic_energy_and_motion": "Mg 51%, O 47%"}, {"frequency_cm-1": 351, "symmetry": "A1g", "allowed_in": "Raman", "gruneisen_parameter": 1.97, "slope_cm-1_per_GPa": 4.2, "kinetic_energy_and_motion": "O 83%, Mg 17%"}, {"frequency_cm-1": 353, "symmetry": "B2u", "allowed_in": "neither Raman nor infrared", "gruneisen_parameter": 1.96, "slope_cm-1_per_GPa": 4.2, "kinetic_energy_and_motion": "O 90%; stretches Mg–O"}, {"frequency_cm-1": 353, "symmetry": "Eu", "allowed_in": "infrared", "gruneisen_parameter": 1.93, "slope_cm-1_per_GPa": 4.1, "kinetic_energy_and_motion": "O 82%, Mg 18%; stretches Mg–O"}, {"frequency_cm-1": 356, "symmetry": "B1g", "allowed_in": "Raman", "gruneisen_parameter": 1.92, "slope_cm-1_per_GPa": 4.1, "kinetic_energy_and_motion": "O 79%, Mg 21%"}, {"frequency_cm-1": 357, "symmetry": "Eg", "allowed_in": "Raman", "gruneisen_parameter": 1.86, "slope_cm-1_per_GPa": 4.0, "kinetic_energy_and_motion": "O 89%; stretches Mg–O"}, {"frequency_cm-1": 357, "symmetry": "A2u", "allowed_in": "infrared", "gruneisen_parameter": 1.84, "slope_cm-1_per_GPa": 4.0, "kinetic_energy_and_motion": "O 60%, Mg 39%; stretches Mg–O"}, {"frequency_cm-1": 359, "symmetry": "A2g", "allowed_in": "neither Raman nor infrared", "gruneisen_parameter": 1.86, "slope_cm-1_per_GPa": 4.0, "kinetic_energy_and_motion": "O 90%; stretches Mg–O"}, {"frequency_cm-1": 359, "symmetry": "Eu", "allowed_in": "infrared", "gruneisen_parameter": 1.63, "slope_cm-1_per_GPa": 3.5, "kinetic_energy_and_motion": "Mg 56%, O 43%"}, {"frequency_cm-1": 367, "symmetry": "Eu", "allowed_in": "infrared", "gruneisen_parameter": 1.42, "slope_cm-1_per_GPa": 3.1, "kinetic_energy_and_motion": "Mg 91%"}, {"frequency_cm-1": 368, "symmetry": "B1g", "allowed_in": "Raman", "gruneisen_parameter": 1.83, "slope_cm-1_per_GPa": 4.0, "kinetic_energy_and_motion": "O 94%; stretches Mg–O"}, {"frequency_cm-1": 369, "symmetry": "B2u", "allowed_in": "neither Raman nor infrared", "gruneisen_parameter": 1.43, "slope_cm-1_per_GPa": 3.2, "kinetic_energy_and_motion": "Mg 98%"}, {"frequency_cm-1": 370, "symmetry": "B2g", "allowed_in": "Raman", "gruneisen_parameter": 1.42, "slope_cm-1_per_GPa": 3.1, "kinetic_energy_and_motion": "Mg 98%"}, {"frequency_cm-1": 371, "symmetry": "Eg", "allowed_in": "Raman", "gruneisen_parameter": 1.42, "slope_cm-1_per_GPa": 3.2, "kinetic_energy_and_motion": "Mg 99%"}, {"frequency_cm-1": 373, "symmetry": "Eg", "allowed_in": "Raman", "gruneisen_parameter": 1.4, "slope_cm-1_per_GPa": 3.1, "kinetic_energy_and_motion": "Mg 92%"}, {"frequency_cm-1": 374, "symmetry": "A2g", "allowed_in": "neither Raman nor infrared", "gruneisen_parameter": 1.4, "slope_cm-1_per_GPa": 3.1, "kinetic_energy_and_motion": "Mg 92%"}, {"frequency_cm-1": 383, "symmetry": "Eu", "allowed_in": "infrared", "gruneisen_parameter": 2.19, "slope_cm-1_per_GPa": 5.0, "kinetic_energy_and_motion": "O 58%, Mg 42%; stretches Mg–O"}, {"frequency_cm-1": 384, "symmetry": "A2u", "allowed_in": "infrared", "gruneisen_parameter": 2.33, "slope_cm-1_per_GPa": 5.4, "kinetic_energy_and_motion": "O 58%, Mg 42%; stretches Mg–O"}, {"frequency_cm-1": 392, "symmetry": "B1g", "allowed_in": "Raman", "gruneisen_parameter": 1.77, "slope_cm-1_per_GPa": 4.2, "kinetic_energy_and_motion": "O 78%, Mg 22%"}, {"frequency_cm-1": 392, "symmetry": "Eg", "allowed_in": "Raman", "gruneisen_parameter": 1.94, "slope_cm-1_per_GPa": 4.6, "kinetic_energy_and_motion": "O 57%, Mg 43%; stretches Mg–O"}, {"frequency_cm-1": 392, "symmetry": "Eu", "allowed_in": "infrared", "gruneisen_parameter": 1.86, "slope_cm-1_per_GPa": 4.4, "kinetic_energy_and_motion": "Mg 52%, O 47%; stretches Mg–O"}, {"frequency_cm-1": 393, "symmetry": "B2g", "allowed_in": "Raman", "gruneisen_parameter": 1.98, "slope_cm-1_per_GPa": 4.7, "kinetic_energy_and_motion": "O 59%, Mg 41%; stretches Mg–O"}, {"frequency_cm-1": 397, "symmetry": "A1g", "allowed_in": "Raman", "gruneisen_parameter": 1.76, "slope_cm-1_per_GPa": 4.2, "kinetic_energy_and_motion": "O 80%, Mg 20%"}, {"frequency_cm-1": 399, "symmetry": "B2u", "allowed_in": "neither Raman nor infrared", "gruneisen_parameter": 2.06, "slope_cm-1_per_GPa": 4.9, "kinetic_energy_and_motion": "O 80%, Mg 20%; stretches Mg–O"}, {"frequency_cm-1": 400, "symmetry": "Eu", "allowed_in": "infrared", "gruneisen_parameter": 1.89, "slope_cm-1_per_GPa": 4.5, "kinetic_energy_and_motion": "O 54%, Mg 45%; stretches Mg–O"}, {"frequency_cm-1": 402, "symmetry": "A2u", "allowed_in": "infrared", "gruneisen_parameter": 1.67, "slope_cm-1_per_GPa": 4.0, "kinetic_energy_and_motion": "Mg 63%, O 35%"}, {"frequency_cm-1": 404, "symmetry": "Eu", "allowed_in": "infrared", "gruneisen_parameter": 1.55, "slope_cm-1_per_GPa": 3.8, "kinetic_energy_and_motion": "Mg 73%, O 26%"}, {"frequency_cm-1": 405, "symmetry": "B2u", "allowed_in": "neither Raman nor infrared", "gruneisen_parameter": 1.53, "slope_cm-1_per_GPa": 3.7, "kinetic_energy_and_motion": "Mg 63%, O 37%"}, {"frequency_cm-1": 409, "symmetry": "Eg", "allowed_in": "Raman", "gruneisen_parameter": 2.26, "slope_cm-1_per_GPa": 5.6, "kinetic_energy_and_motion": "O 75%, Mg 25%; stretches Mg–O"}, {"frequency_cm-1": 411, "symmetry": "B2g", "allowed_in": "Raman", "gruneisen_parameter": 1.83, "slope_cm-1_per_GPa": 4.5, "kinetic_energy_and_motion": "Mg 51%, O 49%; stretches Mg–O"}, {"frequency_cm-1": 412, "symmetry": "A2g", "allowed_in": "neither Raman nor infrared", "gruneisen_parameter": 2.24, "slope_cm-1_per_GPa": 5.5, "kinetic_energy_and_motion": "O 75%, Mg 25%; stretches Mg–O"}, {"frequency_cm-1": 412, "symmetry": "Eg", "allowed_in": "Raman", "gruneisen_parameter": 1.91, "slope_cm-1_per_GPa": 4.7, "kinetic_energy_and_motion": "O 53%, Mg 47%; stretches Mg–O"}, {"frequency_cm-1": 413, "symmetry": "A2u", "allowed_in": "infrared", "gruneisen_parameter": 1.75, "slope_cm-1_per_GPa": 4.3, "kinetic_energy_and_motion": "Mg 89%"}, {"frequency_cm-1": 414, "symmetry": "Eu", "allowed_in": "infrared", "gruneisen_parameter": 2.03, "slope_cm-1_per_GPa": 5.1, "kinetic_energy_and_motion": "O 54%, Mg 46%; stretches Mg–O"}, {"frequency_cm-1": 415, "symmetry": "B1g", "allowed_in": "Raman", "gruneisen_parameter": 1.53, "slope_cm-1_per_GPa": 3.8, "kinetic_energy_and_motion": "Mg 54%, O 46%"}, {"frequency_cm-1": 415, "symmetry": "A1g", "allowed_in": "Raman", "gruneisen_parameter": 1.47, "slope_cm-1_per_GPa": 3.7, "kinetic_energy_and_motion": "Mg 62%, O 38%"}, {"frequency_cm-1": 419, "symmetry": "Eu", "allowed_in": "infrared", "gruneisen_parameter": 1.73, "slope_cm-1_per_GPa": 4.3, "kinetic_energy_and_motion": "O 51%, Mg 49%; stretches Mg–O"}, {"frequency_cm-1": 419, "symmetry": "A1g", "allowed_in": "Raman", "gruneisen_parameter": 1.5, "slope_cm-1_per_GPa": 3.8, "kinetic_energy_and_motion": "Mg 62%, O 38%"}, {"frequency_cm-1": 419, "symmetry": "B2u", "allowed_in": "neither Raman nor infrared", "gruneisen_parameter": 1.96, "slope_cm-1_per_GPa": 4.9, "kinetic_energy_and_motion": "O 79%, Mg 21%; stretches Mg–O"}, {"frequency_cm-1": 421, "symmetry": "Eu", "allowed_in": "infrared", "gruneisen_parameter": 1.9, "slope_cm-1_per_GPa": 4.8, "kinetic_energy_and_motion": "O 73%, Mg 27%; stretches Mg–O"}, {"frequency_cm-1": 421, "symmetry": "A2u", "allowed_in": "infrared", "gruneisen_parameter": 1.86, "slope_cm-1_per_GPa": 4.7, "kinetic_energy_and_motion": "O 60%, Mg 39%; stretches Mg–O"}, {"frequency_cm-1": 437, "symmetry": "B2g", "allowed_in": "Raman", "gruneisen_parameter": 1.9, "slope_cm-1_per_GPa": 5.0, "kinetic_energy_and_motion": "O 85%, Mg 15%; stretches Mg–O"}, {"frequency_cm-1": 439, "symmetry": "Eu", "allowed_in": "infrared", "gruneisen_parameter": 1.96, "slope_cm-1_per_GPa": 5.2, "kinetic_energy_and_motion": "O 88%; stretches Mg–O"}, {"frequency_cm-1": 439, "symmetry": "Eg", "allowed_in": "Raman", "gruneisen_parameter": 1.88, "slope_cm-1_per_GPa": 5.0, "kinetic_energy_and_motion": "O 85%, Mg 15%; stretches Mg–O"}, {"frequency_cm-1": 441, "symmetry": "A2u", "allowed_in": "infrared", "gruneisen_parameter": 1.94, "slope_cm-1_per_GPa": 5.2, "kinetic_energy_and_motion": "O 87%; stretches Mg–O"}, {"frequency_cm-1": 444, "symmetry": "B1u", "allowed_in": "neither Raman nor infrared", "gruneisen_parameter": 1.87, "slope_cm-1_per_GPa": 5.0, "kinetic_energy_and_motion": "O 92%; stretches Mg–O"}, {"frequency_cm-1": 446, "symmetry": "Eu", "allowed_in": "infrared", "gruneisen_parameter": 1.69, "slope_cm-1_per_GPa": 4.5, "kinetic_energy_and_motion": "O 92%; stretches Mg–O"}, {"frequency_cm-1": 448, "symmetry": "B2u", "allowed_in": "neither Raman nor infrared", "gruneisen_parameter": 1.71, "slope_cm-1_per_GPa": 4.6, "kinetic_energy_and_motion": "O 92%; stretches Mg–O"}, {"frequency_cm-1": 449, "symmetry": "Eg", "allowed_in": "Raman", "gruneisen_parameter": 1.86, "slope_cm-1_per_GPa": 5.0, "kinetic_energy_and_motion": "O 92%; stretches Mg–O"}, {"frequency_cm-1": 449, "symmetry": "B1u", "allowed_in": "neither Raman nor infrared", "gruneisen_parameter": 1.88, "slope_cm-1_per_GPa": 5.1, "kinetic_energy_and_motion": "O 93%; stretches Mg–O"}, {"frequency_cm-1": 450, "symmetry": "A1g", "allowed_in": "Raman", "gruneisen_parameter": 1.47, "slope_cm-1_per_GPa": 4.0, "kinetic_energy_and_motion": "O 82%, Mg 18%"}, {"frequency_cm-1": 451, "symmetry": "A1u", "allowed_in": "neither Raman nor infrared", "gruneisen_parameter": 1.87, "slope_cm-1_per_GPa": 5.1, "kinetic_energy_and_motion": "O 93%; stretches Mg–O"}, {"frequency_cm-1": 452, "symmetry": "A2g", "allowed_in": "neither Raman nor infrared", "gruneisen_parameter": 1.84, "slope_cm-1_per_GPa": 5.0, "kinetic_energy_and_motion": "O 92%; stretches Mg–O"}, {"frequency_cm-1": 466, "symmetry": "B1g", "allowed_in": "Raman", "gruneisen_parameter": 1.55, "slope_cm-1_per_GPa": 4.3, "kinetic_energy_and_motion": "O 94%"}, {"frequency_cm-1": 467, "symmetry": "A1g", "allowed_in": "Raman", "gruneisen_parameter": 1.56, "slope_cm-1_per_GPa": 4.4, "kinetic_energy_and_motion": "O 95%"}, {"frequency_cm-1": 470, "symmetry": "A2u", "allowed_in": "infrared", "gruneisen_parameter": 1.63, "slope_cm-1_per_GPa": 4.6, "kinetic_energy_and_motion": "O 93%; stretches Mg–O"}, {"frequency_cm-1": 472, "symmetry": "Eu", "allowed_in": "infrared", "gruneisen_parameter": 1.6, "slope_cm-1_per_GPa": 4.5, "kinetic_energy_and_motion": "O 93%; stretches Mg–O"}, {"frequency_cm-1": 486, "symmetry": "B2g", "allowed_in": "Raman", "gruneisen_parameter": 1.4, "slope_cm-1_per_GPa": 4.1, "kinetic_energy_and_motion": "O 99%; stretches Mg–O"}, {"frequency_cm-1": 486, "symmetry": "Eg", "allowed_in": "Raman", "gruneisen_parameter": 1.4, "slope_cm-1_per_GPa": 4.1, "kinetic_energy_and_motion": "O 99%; stretches Mg–O"}, {"frequency_cm-1": 494, "symmetry": "Eg", "allowed_in": "Raman", "gruneisen_parameter": 1.41, "slope_cm-1_per_GPa": 4.2, "kinetic_energy_and_motion": "O 100%; stretches Mg–O"}, {"frequency_cm-1": 495, "symmetry": "Eu", "allowed_in": "infrared", "gruneisen_parameter": 1.45, "slope_cm-1_per_GPa": 4.3, "kinetic_energy_and_motion": "O 99%; stretches Mg–O"}, {"frequency_cm-1": 496, "symmetry": "A2g", "allowed_in": "neither Raman nor infrared", "gruneisen_parameter": 1.41, "slope_cm-1_per_GPa": 4.2, "kinetic_energy_and_motion": "O 100%; stretches Mg–O"}, {"frequency_cm-1": 497, "symmetry": "B2u", "allowed_in": "neither Raman nor infrared", "gruneisen_parameter": 1.42, "slope_cm-1_per_GPa": 4.2, "kinetic_energy_and_motion": "O 99%; stretches Mg–O"}, {"frequency_cm-1": 521, "symmetry": "A2u", "allowed_in": "infrared", "gruneisen_parameter": 1.11, "slope_cm-1_per_GPa": 3.5, "kinetic_energy_and_motion": "Mg 56%, O 42%"}, {"frequency_cm-1": 523, "symmetry": "Eu", "allowed_in": "infrared", "gruneisen_parameter": 1.05, "slope_cm-1_per_GPa": 3.3, "kinetic_energy_and_motion": "Mg 58%, O 40%"}, {"frequency_cm-1": 542, "symmetry": "Eu", "allowed_in": "infrared", "gruneisen_parameter": 1.02, "slope_cm-1_per_GPa": 3.3, "kinetic_energy_and_motion": "O 66%, Mg 34%"}, {"frequency_cm-1": 543, "symmetry": "A2u", "allowed_in": "infrared", "gruneisen_parameter": 1.01, "slope_cm-1_per_GPa": 3.3, "kinetic_energy_and_motion": "O 60%, Mg 40%"}, {"frequency_cm-1": 543, "symmetry": "B1u", "allowed_in": "neither Raman nor infrared", "gruneisen_parameter": 0.92, "slope_cm-1_per_GPa": 3.0, "kinetic_energy_and_motion": "Mg 100%"}, {"frequency_cm-1": 566, "symmetry": "B2g", "allowed_in": "Raman", "gruneisen_parameter": 1.12, "slope_cm-1_per_GPa": 3.8, "kinetic_energy_and_motion": "O 99%; stretches Mg–O"}, {"frequency_cm-1": 567, "symmetry": "Eg", "allowed_in": "Raman", "gruneisen_parameter": 1.13, "slope_cm-1_per_GPa": 3.8, "kinetic_energy_and_motion": "O 100%; stretches Mg–O"}, {"frequency_cm-1": 571, "symmetry": "A2u", "allowed_in": "infrared", "gruneisen_parameter": 1.01, "slope_cm-1_per_GPa": 3.5, "kinetic_energy_and_motion": "O 81%, Mg 18%"}, {"frequency_cm-1": 575, "symmetry": "Eu", "allowed_in": "infrared", "gruneisen_parameter": 1.0, "slope_cm-1_per_GPa": 3.4, "kinetic_energy_and_motion": "O 79%, Mg 19%"}, {"frequency_cm-1": 581, "symmetry": "Eu", "allowed_in": "infrared", "gruneisen_parameter": 0.97, "slope_cm-1_per_GPa": 3.4, "kinetic_energy_and_motion": "O 72%, Mg 28%"}, {"frequency_cm-1": 582, "symmetry": "A1g", "allowed_in": "Raman", "gruneisen_parameter": 1.08, "slope_cm-1_per_GPa": 3.8, "kinetic_energy_and_motion": "O 90%"}, {"frequency_cm-1": 584, "symmetry": "B2g", "allowed_in": "Raman", "gruneisen_parameter": 0.96, "slope_cm-1_per_GPa": 3.4, "kinetic_energy_and_motion": "O 72%, Mg 28%"}, {"frequency_cm-1": 584, "symmetry": "Eg", "allowed_in": "Raman", "gruneisen_parameter": 0.96, "slope_cm-1_per_GPa": 3.4, "kinetic_energy_and_motion": "O 72%, Mg 28%"}, {"frequency_cm-1": 584, "symmetry": "Eu", "allowed_in": "infrared", "gruneisen_parameter": 1.73, "slope_cm-1_per_GPa": 6.1, "kinetic_energy_and_motion": "O 77%, Mg 22%; stretches Mg–O"}, {"frequency_cm-1": 584, "symmetry": "A2u", "allowed_in": "infrared", "gruneisen_parameter": 1.76, "slope_cm-1_per_GPa": 6.2, "kinetic_energy_and_motion": "O 76%, Mg 23%; stretches Mg–O"}, {"frequency_cm-1": 587, "symmetry": "B2u", "allowed_in": "neither Raman nor infrared", "gruneisen_parameter": 0.96, "slope_cm-1_per_GPa": 3.4, "kinetic_energy_and_motion": "O 72%, Mg 28%"}, {"frequency_cm-1": 600, "symmetry": "A1g", "allowed_in": "Raman", "gruneisen_parameter": 1.01, "slope_cm-1_per_GPa": 3.6, "kinetic_energy_and_motion": "O 77%, Mg 23%"}, {"frequency_cm-1": 600, "symmetry": "B1g", "allowed_in": "Raman", "gruneisen_parameter": 0.98, "slope_cm-1_per_GPa": 3.5, "kinetic_energy_and_motion": "O 75%, Mg 25%"}, {"frequency_cm-1": 611, "symmetry": "A2u", "allowed_in": "infrared", "gruneisen_parameter": 0.87, "slope_cm-1_per_GPa": 3.2, "kinetic_energy_and_motion": "O 70%, Mg 30%"}, {"frequency_cm-1": 612, "symmetry": "Eu", "allowed_in": "infrared", "gruneisen_parameter": 0.87, "slope_cm-1_per_GPa": 3.2, "kinetic_energy_and_motion": "O 70%, Mg 30%"}, {"frequency_cm-1": 616, "symmetry": "A1g", "allowed_in": "Raman", "gruneisen_parameter": 0.92, "slope_cm-1_per_GPa": 3.4, "kinetic_energy_and_motion": "O 74%, Mg 26%"}, {"frequency_cm-1": 637, "symmetry": "A1g", "allowed_in": "Raman", "gruneisen_parameter": 0.96, "slope_cm-1_per_GPa": 3.7, "kinetic_energy_and_motion": "O 76%, Mg 24%"}, {"frequency_cm-1": 638, "symmetry": "B1g", "allowed_in": "Raman", "gruneisen_parameter": 0.96, "slope_cm-1_per_GPa": 3.7, "kinetic_energy_and_motion": "O 76%, Mg 24%"}, {"frequency_cm-1": 652, "symmetry": "A1g", "allowed_in": "Raman", "gruneisen_parameter": 1.15, "slope_cm-1_per_GPa": 4.5, "kinetic_energy_and_motion": "O 89%"}], "bulk_modulus_GPa": 166, "percent_change_of_axes_for_1_percent_of_volume": {"a": 0.33, "c": 0.34}}, "ground_state": {"method": "r²SCAN", "program": "dft", "energy_above_hull_meV_per_atom": 17, "magnetic_order": "none"}, "notes_on_the_results": {"notes": ["A separate calculation of its harmonic spectrum, by frozen waves, found no imaginary mode at its own wavevectors."]}, "run_times": {"this_property": ["r²SCAN relaxation in a fixed cell, 5 runs (64 atoms, 5×5×5 k-mesh): from 14 s (1 step) to 68 s (3 steps) on 16 vCPUs, summing to 3.0 min.", "r²SCAN DFPT Γ-point phonons with their ground state, 3 runs (64 atoms, 3×3×3 k-mesh): 2.0 to 6.2 min each on 16 vCPUs, summing to 13 min.", "Together these used 4.3 vCPU-hours."]}}